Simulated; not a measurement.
{"formula": "Rb2B12H12", "space_group": "Fm-3", "property": "electric field gradients and quadrupole couplings", "method": {"name": "r²SCAN", "program": "dft", "known_error": "In our tests on 74 crystals, 83 quadrupole couplings of various elements lay typically 10% from the measured ones, and within 25% four times in five, though small ones can be far off."}, "notes": ["The gradients are for atoms at rest. Vzz is the tensor's principal value of largest size. A coupling is the size of eQVzz/h, for the isotope's tabulated quadrupole moment Q (Stone, IAEA, INDC(NDS)-0833, 2021).", "Our tests had no ²H.", "The remaining notes are on the crystal's structure and ground state.", "The gap in r²SCAN is typically 20 to 30% too narrow, by our tests."], "structure": {"cell": {"a": 10.843}, "sites": [["Rb", "8c", 0.25, 0.25, 0.25], ["B", "48h", 0, 0.0816, 0.1326], ["H", "48h", 0, 0.1384, 0.2273]], "relaxed_in": "r²SCAN", "starting_structure": "a calculated one from the Materials Project"}, "values": {"sites": {"Rb": {"Vzz_1e21_V_per_m2": 0.0}, "B": {"Vzz_1e21_V_per_m2": -0.72, "asymmetry": 0.06, "Vzz_axis": "towards a neighbouring H", "isotope": "11B", "quadrupole_coupling_size_MHz": 0.706, "highest_NQR_line_MHz": 0.353}, "H": {"Vzz_1e21_V_per_m2": 1.97, "asymmetry": 0.05, "isotope": "2H", "quadrupole_coupling_size_MHz": 0.136, "highest_NQR_line_MHz": 0.104}}}, "ground_state": {"method": "r²SCAN", "program": "dft", "energy_above_hull_meV_per_atom": 0, "magnetic_order": "none"}, "notes_on_the_results": {"notes": ["Among the atoms of B, Vzz lies along 6 different directions.", "By Löwdin's projections, B's p orbital along the axis of Vzz holds 0.96 electrons, and the two across it 0.75 each on average. These counts move charge from anions to cations, so they compare only between sites with like neighbours, and to about 0.03 electron. In our tests such counts followed large changes of a gradient, but not always those of about 10%."]}, "run_times": {"this_property": ["r²SCAN single point with electric field gradients (26 atoms, 5×5×5 k-mesh): 6 s on 4 vCPUs (AMD EPYC).", "r²SCAN single point (26 atoms, 5×5×5 k-mesh): 9 s on 4 vCPUs (AMD EPYC).", "Together these used 60 vCPU-seconds."]}}